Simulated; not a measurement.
{"formula": "PrHo3S6", "space_group": "P2_1/m", "property": "point defect", "of": {"defect": "F on S's site", "site": ["S", "2e", 0.4778, 0.25, 0.1115]}, "method": {"name": "HSE06 supercell at one k-point, with the atoms held where r²SCAN left them after a search in PBEsol, and corrected for its size", "program": "VASP 6.6.1, with our DFT code for the band gap and the permittivities, and pydefect 0.10.1 for the correction"}, "notes": ["Only the nearest neighbours are listed, so longer bonds may be left out.", "A shallow level's depth isn't the hybrid's own, since the model takes its mass and permittivity from the study in r²SCAN.", "The remaining notes are on the crystal's structure and ground state.", "Pr and Ho are calculated as trivalent, with their 4f electrons held in the core, so those moments and levels are left out. Their PAW files are pslibrary's, regenerated with an added f projector that was set by agreement with VASP.", "The gap in r²SCAN is typically 20 to 30% too narrow, by our tests."], "caution": "Some of these results are doubtful; see the notes after them.", "structure": {"cell": {"a": 11.043, "b": 3.979, "c": 11.321, "beta": 108.8}, "sites": [["Pr", "2e", 0.0497, 0.25, 0.1954], ["Ho", "2e", 0.1615, 0.25, 0.5871], ["Ho", "2e", 0.4421, 0.25, 0.3328], ["Ho", "2e", 0.6797, 0.25, 0.0019], ["S", "2e", 0.1195, 0.25, 0.9635], ["S", "2e", 0.3943, 0.25, 0.558], ["S", "2e", 0.4778, 0.25, 0.1115], ["S", "2e", 0.7332, 0.25, 0.7715], ["S", "2e", 0.8024, 0.25, 0.2514], ["S", "2e", 0.918, 0.25, 0.5928]], "relaxed_in": "r²SCAN", "starting_structure": "a calculated one from the Materials Project"}, "values": {"host_band_gap_eV": 1.79, "stable_charges": [1, 0], "further_charges_may_be_stable": true, "transition_levels": [{"charges": "+1/0", "above_valence_band_eV": 1.75, "below_conduction_band_eV": 0.04, "kind": "shallow donor"}]}, "ground_state": {"method": "r²SCAN", "program": "our DFT code", "energy_above_hull_meV_per_atom": 0, "magnetic_order_without_4f_moments": "none"}, "notes_on_the_results": {"notes": ["Charges from +1 to −1 were calculated, in a supercell of 60 atoms whose images lie 11.0 Å apart. There, at one mean-value k-point, away from Γ, VASP relaxed twelve defect structures with PBEsol, and then, with r²SCAN, the best at each charge that the defect held. A relaxation stops, often at its first step in the second functional, once it is predicted to gain under 4 meV more in the first or 8 meV in the second, and that gain is counted. One that runs out of steps may have up to 50 meV left. The size correction (after Kumagai and Oba) uses a static permittivity of 14.3 to 17.0 by axis. Of three sites it is on the one that is lowest at a charge of +1, by 0.26 and 0.76 eV in PBEsol. Its other charges were started only there, and on another site its levels may differ. Of the six sites that S has, only three were calculated.", "VASP then ran HSE06 on two of the defect's structures and on the perfect cell, with the atoms held. Those are the states that were stable in r²SCAN or might become so, and the hybrid hasn't tested any other charge. The valence-band top is the perfect cell's highest level, moved by r²SCAN's step from its k-point to the true top, and the gap of 1.8 eV is HSE06's by our DFT code. The 4f electrons of Pr and Ho are held in the core, so any band edge, level or trapping that they would bring is left out.", "As the Fermi level rises through the gap, the defect's charge goes from +1 to 0. (+1/0) is shallow: no deeper state of its electron was found, and a hydrogen-like model with a calculated band mass of 0.69 free-electron masses binds it by roughly 0.039 eV. No negative state was found to be stable in the gap.", "Counting from the valence-band top, the study from r²SCAN's energies, in the same gap, has (+1/0) shallow, about 0.039 eV from the conduction-band bottom by a hydrogen-like model.", "At a charge of +1, it has 3 Ho at 2.34 to 2.46 Å, where S had 4 Ho at 2.66 to 2.88 Å (of which 1 Ho is now 3.81 Å away), and lies 0.7 Å off the site.", "In HSE06 some of the charge is in a band at a charge of 0, so that state is left out.", "At a charge of −1 the extra electrons spread widely from each of the search's usual starting structures that settled in PBEsol, whose conduction band lies too low. So four distorted starting structures were relaxed again at a k-point where that band lies 0.63 eV higher. None gave a settled structure with those electrons localised in the gap. A DX centre isn't ruled out.", "These further numbers aren't settled. A state at a charge of 0 isn't counted, since some of the charge is in a band. If it is counted, then by HSE06's own states, at +1 and 0, (+1/0) lies 0.03 eV inside the conduction band. The energy of so spread an electron depends on the cell. At its one k-point, the perfect crystal's lowest empty level lies 0.26 eV above the conduction-band bottom, and the electron gains up to 0.09 eV by exchange with itself."], "on_the_method": {"known_error": "Twenty donors' levels were 0.13 eV from measured ones on average, but the eight deeper than 0.1 eV were 0.3 off and the worst 1.2."}}, "run_times": {"this_property": ["Our DFT code, r²SCAN single point (20 atoms, 20 k-points): 22 s on 4 vCPUs (Intel Xeon).", "Our DFT code, HSE06 single point (20 atoms, 36 k-points): 8.8 min on 32 vCPUs (Intel Xeon).", "Our DFT code, r²SCAN single point with band energies (20 atoms, 48 k-points, bands at 4 k-points): 11 s on 16 vCPUs (Intel Xeon).", "Our DFT code, r²SCAN DFPT Γ-point phonons, permittivity and Born charges with their ground state (20 atoms, 48 k-points, 336-point k-mesh for the field's response in a reduced basis): 14 min on 16 vCPUs (AMD EPYC).", "pydefect, finite-size charge corrections, 12 runs: 2 to 3 s each on 4 vCPUs (AMD EPYC), summing to 32 s.", "Its runs, timed or not, include those on the perfect crystal, and the semilocal search for the defect's structures."]}}